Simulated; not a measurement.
{"formula": "Pt2Te", "space_group": "P6_3/mmc", "property": "phonon-limited electrical resistivity", "method": {"name": "Harmonic phonons and their coupling to the electrons by linear response in PBEsol, with spin–orbit coupling, and then the Boltzmann equation, whose result our own script scales to the converged plasma energy", "program": "dft", "known_error": "In our tests on 16 heavy metals it gave 0.6 to 1.3 times the measured resistivities, and typically 0.85 times."}, "notes": ["The mesh of phonons stands for a supercell 12 Å wide. The electrons' smearing of 0.4 eV, with which the phonons were calculated, can hide a weak charge-density wave. For the sums over the Fermi surface, the phonons and their coupling were interpolated onto a much denser mesh.", "The resistivity that is given without an axis is the inverse of the conductivity's mean over directions, the mean free path is a mean too, and the plasma energy a root mean square.", "In our tests on 19 superconductors, which were without spin–orbit coupling, λ in PBEsol missed the value inferred from experiment by a factor of 1.4 on average.", "It's in PBEsol since we don't run r²SCAN's linear response with spin–orbit coupling."], "caution": "Some of these results are doubtful; see the notes after them.", "values": {"resistivity_300K_microohm_cm": 18, "resistivity_by_axis_300K_microohm_cm": {"a": 19, "c": 17}, "resistivity_rise_300K_percent_per_K": 0.35, "resistivity_77K_microohm_cm": 3.6, "resistivity_of_8nm_wire_along_best_of_three_axes_300K_microohm_cm": 31, "current_weighted_mean_free_path_300K_nm": 7.2, "drude_lifetime_300K_fs": 9.4, "electronic_thermal_conductivity_by_wiedemann_franz_300K_W_per_m_K": 41, "plasma_energy_eV": 5.4, "plasma_energy_by_axis_eV": {"a": 5.2, "c": 5.7}, "root_mean_square_fermi_speed_1e6_m_per_s": 0.61, "states_of_both_spins_at_fermi_level_per_eV_per_atom": 0.56, "electron_phonon_coupling_lambda": 0.45, "transport_electron_phonon_coupling": 0.46, "phonon_energy_below_which_half_of_the_transport_coupling_lies_meV": 11, "phonon_energy_below_which_half_of_the_resistivity_at_77K_lies_meV": 9.5}, "structure": {"cell": {"a": 3.91, "c": 8.866}, "sites": [["Pt", "4f", "1/3", "2/3", 0.0841], ["Te", "2b", 0, 0, 0.25]], "relaxed_in": "r²SCAN", "starting_structure": "a calculated one from the Alexandria database"}, "ground_state": {"method": "r²SCAN", "program": "dft", "energy_above_hull_meV_per_atom": 65, "magnetic_order": "none"}, "notes_on_the_results": {"notes": ["The values aren't for the structure given, but for the one to which it relaxes again in PBEsol without spin–orbit coupling, where its volume is 2.0% smaller and its cell's proportions change by 2%.", "The density of states is averaged over much less than 0.1 eV, and a mean over that range differs from it.", "In μΩ cm, the resistivity is 1207 times the transport coupling, λ_tr, over the square of the plasma energy in eV, times 0.98 for how fully 300 K excites the phonons, and times 0.95 for the rest: the current favours the states that scatter least, and the bands change within kT of the Fermi level. The rise with temperature and the value at 77 K are by Ziman's formula, which at 77 K lay 10 to 80% above the full Boltzmann equation in our tests.", "The wire is a square one along c, the best of three directions at right angles, whose walls scatter every electron diffusely. Wires in other directions may differ: in our two tests on cubic metals, they gave up to 7% more in NiAl, and about twice as much in ReO₃.", "The mean free path isn't scaled to the converged plasma energy, and its convergence with the mesh for the Fermi surface wasn't checked. With an eighth of the points on the mesh for the Fermi surface, the resistivity comes out within 1%, and the wire's differs by under 1%. The full mesh's density of states is within 3% of the converged one. The phonons' own mesh wasn't refined. At q = (0.5, 0, 0) and q = (0.5, 0, 0.5) in the reciprocal axes of the cell that is given, where a distortion would double the primitive cell, the phonons are merely interpolated, so an instability there could be missed."]}, "run_times": {"this_property": ["PBEsol single point, 2 runs (6 atoms): 6 s (108 k-points) and 13 s (1,014 k-points) on 4 vCPUs (Intel Xeon).", "PBEsol relaxation (6 atoms, 500 k-points, 6 steps): 16 s on 4 vCPUs (Intel Xeon).", "PBEsol+SOC DFPT electron–phonon coupling with its ground state, Boltzmann resistivity and Eliashberg equations (6 atoms, 486 k-points, 18-point q-mesh, 9,216-point fine k- and q-mesh): 30 min on 60 vCPUs (Intel Xeon).", "Together these used 30 vCPU-hours."]}}